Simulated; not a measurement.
{"formula": "Ca4Au", "space_group": "Fdd2", "property": "relaxed structure and formation energy", "method": {"name": "r²SCAN", "program": "dft", "known_error": "On alloys and other crystals with few anions or none in our tests, it missed measured formation enthalpies by 0.05 eV per atom and volumes by 1.5% on average. Its competing phases and elements may have used any of our builds. Put on one zero, their energies agreed within 0.13 meV per atom in nine of ten, but about one magnetic run in fifty ended in another state."}, "notes": ["A learned potential took the relaxation's first steps, and DFT finished it. No distortion of lower symmetry was looked for, except any that an order of spins or orbitals brings, so the crystal may be unstable against one.", "The values with spin–orbit coupling rest on a further run, with no atom moved. All the others leave it out.", "The hull is built from a list of measured and predicted phases of these elements, in the same method. Most of those were relaxed by a learned potential and then loosely by DFT, which in a few left the potential's cell as it was.", "In our tests the cohesive energies of 22 transition metals missed by 0.4 eV per atom on average, and a compound carries its elements' errors in proportion.", "The states at the Fermi level are averaged over about 0.1 eV.", "A label such as Ca1 counts that element's sites, in the structure's order.", "The formation energy is relative to fcc Ca and fcc Au.", "Our list of phases has no other structure of this formula, so none was compared."], "values": {"formation_energy_eV_per_atom": -0.348, "energy_above_hull_meV_per_atom": 53, "cohesive_energy_eV_per_atom": 2.7, "band_gap_eV": 0.0, "states_at_fermi_level_per_eV_per_atom": 0.73, "unenhanced_sommerfeld_coefficient_mJ_per_K2_per_mol_of_atoms": 1.73, "density_g_per_cm3": 3.09, "volume_Å3_per_atom": 38.44, "magnetic_order": "none", "formation_energy_with_spin_orbit_eV_per_atom": -0.357, "band_gap_with_spin_orbit_eV": 0.0, "states_at_fermi_level_with_spin_orbit_per_eV_per_atom": 0.71, "dimensions_of_bonding": 3, "is_polar": true, "nearest_neighbours_Å": {"Ca–Au": 2.89}, "neighbours": {"Ca1": "1 Au at 2.89 Å", "Ca2": "2 Au at 2.91 Å (130° apart)", "Au": "6 Ca (2 at 2.89 and 4 at 2.91 Å) [octahedron]"}, "lowest_mixture_of_other_formulas": [{"formula": "Ca5Au2", "space_group": "C2/c", "share_of_atoms": 0.7, "formation_energy_eV_per_atom": -0.573, "structure_is_from": "the Materials Project"}, {"formula": "Ca", "share_of_atoms": 0.3}], "energy_above_that_mixture_meV_per_atom": 53}, "structure": {"cell": {"a": 13.427, "b": 14.128, "c": 8.104}, "sites": [["Ca", "16b", 0.1221, 0.1661, 0], ["Ca", "16b", 0.1252, 0.1682, 0.496], ["Au", "8a", 0, 0, 0.5029]], "relaxed_in": "r²SCAN", "before_relaxation": {"source": "a calculated one from the Alexandria database", "space_group": "Fdd2", "cell": {"a": 13.391, "b": 14.143, "c": 8.058}, "sites": [["Ca", "16b", 0.1195, 0.165, 0], ["Ca", "16b", 0.1239, 0.1702, 0.492], ["Au", "8a", 0, 0, 0.5038]]}}, "notes_on_the_results": {"notes": ["No moments survive from a start with parallel spins."]}, "run_times": {"relaxation_and_ground_state": ["The learned potential PET-MAD, first guess at the structure, which DFT may not use (10 atoms): 10 s on 4 vCPUs (AMD EPYC).", "r²SCAN single point, 3 runs (10 atoms): from 12 s (105 k-points, light settings) to 52 s (105 k-points, spin-polarised, light settings) on 4 vCPUs (AMD EPYC), summing to 1.8 min.", "r²SCAN relaxation, 2 runs (10 atoms): 17 s (96 k-points, 5 steps) and 22 s (240 k-points, 4 steps) on 16 vCPUs (AMD EPYC).", "r²SCAN single point with band energies (10 atoms, 5×5×5 k-mesh, bands at 114 k-points): 16 s on 16 vCPUs (Intel Xeon).", "r²SCAN single point with density of states (10 atoms, 45 k-points, 360-point k-mesh for the density of states): 13 s on 16 vCPUs (AMD EPYC).", "r²SCAN+SOC single point with density of states (10 atoms, 45 k-points, 360-point k-mesh for the density of states): 55 s on 16 vCPUs (AMD EPYC).", "Together these used 40 vCPU-minutes."]}}